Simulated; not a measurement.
{"formula": "Zr2CoSi", "space_group": "Amm2", "property": "magnetocrystalline anisotropy and orbital moments", "method": {"name": "r²SCAN with spin–orbit coupling, in the projected form, by second variation, summed by tetrahedra", "program": "dft", "known_error": "On 20 ferromagnetic metals in our tests, given their measured structures and orders, it had the measured easy direction for 16 and the anisotropy constant within a factor of two for 10, but another order can reverse its sign. r²SCAN has no unique form for spins that can tilt. On 60 random magnets with small cells, in the DFT code but with smearing, older PAW data and coarser k-meshes, the spin–orbit part in its multicollinear form, which we trust less, differed from the projected form's by a median of 21%, and had the other sign for 6. In the projected form, second variation came within 10% of self-consistent runs for 56 of the 58 of those that had both."}, "notes": ["The anisotropy is for 0 K, and includes the dipolar energy. We haven't tested the orbital moments against measurements.", "An element's sites are numbered as they come in the structure.", "The remaining notes are on the crystal's structure and ground state.", "r²SCAN puts the magnetic metals Cr, Fe and Co too low in energy beside many of their compounds, so one that has been made can seem unstable, most of all where that element is among its competing phases.", "r²SCAN can give a metal moments that are too large, or that the real one lacks, and can choose the wrong order."], "structure": {"cell": {"a": 3.846, "b": 3.631, "c": 10.03}, "sites": [["Zr", "2a", 0, 0, 0], ["Zr", "2b", 0.5, 0, 0.2863], ["Co", "2a", 0, 0, 0.7251], ["Si", "2b", 0.5, 0, 0.5714]], "relaxed_in": "r²SCAN", "starting_structure": "a calculated one from the Alexandria database"}, "values": {"anisotropy_constant_MJ_per_m3": 0.049, "anisotropy_energy_meV_per_magnetic_atom": 0.022, "easy_axis": "b", "hard_axis": "a", "direction_is_clear_of_the_k_point_error": true, "orbital_moments_μB": {"spins along b": {"Zr1": -0.004, "Co": 0.066}, "spins along c": {"Zr1": 0.002, "Co": 0.068}}}, "ground_state": {"method": "r²SCAN", "program": "dft", "energy_above_hull_meV_per_atom": 72, "magnetic_order": "antiferromagnetic"}, "notes_on_the_results": {"notes": ["In the calculated order, spins are parallel out to 3.63 Å, and opposed in all of the Co–Co pairs at 3.85 Å and in all at 5.29 Å. The real crystal's pattern can be another.", "Spin–orbit coupling is added to the collinear state by second variation. In r²SCAN the spin moments within atomic spheres are Zr1 ±0.10, Co ±1.40 μB.", "The easiest direction is b. Spins along c cost 0.0216 meV per magnetic atom more, and along a, the hardest, 0.1038. The barrier between the first two is K = 0.049 MJ/m³, to within about 0.019 from the k-points and how they are summed.", "In meV per magnetic atom, the energy along c less that along b is made of +0.0109 from spin–orbit coupling in second variation with smearing, +0.0048 from removing the smearing and +0.0058 from the dipolar fields between the atoms (without a sample's shape). Half the change in each element's spin–orbit energy is Zr +0.0180, Co −0.0078, Si −0.0003. That splits what two elements cause together equally between them, and would add up to the first part if second order were exact.", "Orbital moments are means over a site's atoms, projected on orthogonalised (Löwdin) atomic orbitals, in second variation, and positive where parallel to the atom's spin.", "The dipolar part is summed over the spin density of the run without spin–orbit coupling. It leaves out each atom's field on itself, taking an atom to be all the points that lie nearest to it. With touching spheres as the atoms, it would be +0.0062 meV per magnetic atom, in place of +0.0058.", "In its projected form, r²SCAN sees the spin density only along the direction that is being tested, so a tilt of the spins away from that direction has no exchange field.", "The finest k-mesh has 3,000 points. The directions' energies are summed on it by tetrahedra, which have no smearing but converge more slowly with the k-mesh. The density, the spin and orbital moments and the elements' shares have a Gaussian smearing of 0.1 eV. The PAW data and the cutoff, of 561 eV, are the defaults of the DFT code."]}, "run_times": {"this_property": ["r²SCAN single point (8 atoms, 375 k-points, spin-polarised): 42 s on 4 vCPUs (Intel Xeon).", "NumPy and SciPy, dipolar sum over the spin density: 4 s on 4 vCPUs (Intel Xeon).", "r²SCAN single point with force-theorem magnetic anisotropy, continued from the converged state (8 atoms, 375 k-points, 3,000-point k-mesh for the non-self-consistent bands, spin-polarised): 4.7 min on 4 vCPUs (Intel Xeon).", "Together these used 22 vCPU-minutes."]}}